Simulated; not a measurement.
{"formula": "CaPt3Si2", "space_group": "C2/m", "property": "orbital make-up of the electronic states", "method": {"name": "r²SCAN, with Löwdin's projections of the states", "program": "our DFT code", "known_error": "In our tests on 61 crystals, our DFT code and VASP agreed within 0.05 eV on a centre and 1 point on a share nine times in ten, but another choice of orbitals often changes a share by 10 to 60% of itself, and typically moves a centre by 0.1 eV, or by 0.3 for an early metal's d and 0.7 for a metal's p."}, "notes": ["Our DFT code projects the states on free atoms' orbitals, made orthogonal by Löwdin's method, and our own script averages over energy, so counts and shares are approximate.", "A shell's centre is the mean energy of the middle 80% of its filled states, over all its element's atoms, and its marks are the means around their 10% and 90% points. Its count includes its share of the bonds, so a formally empty shell has one too.", "Energies are from the Fermi level, and states are counted down to −12 eV, or −17 for Si 3p. A shell may have gaps between its marks, so its centre is a mean and needn't be a level. Weight in a distant band can pull a mark far out, and the centre too.", "Densities of states are of both spins, and are converged to about 5%, except beside narrow peaks and in dips. Those at the Fermi level are averaged over about 0.1 eV, so beside a steep edge they take in its tail.", "The rest of the states lies in shells that aren't named, such as most elements' outer s, or in no orbital, as between the atoms. Most metals' empty p shells aren't projected on, so their neighbours' counts and shares take in part of that weight.", "The empty d shell of Ca is projected on for the shares, and not for the counts.", "The d shell of Ca is wide enough to take in part of the neighbours' states, so its weight at the Fermi level can be too high.", "These states are calculated without spin–orbit coupling, which would split Pt 5d."], "structure": {"cell": {"a": 14.578, "b": 4.072, "c": 7.647, "beta": 113.18}, "sites": [["Ca", "4i", 0.16, 0, 0.0786], ["Pt", "4i", 0.0269, 0, 0.3337], ["Pt", "4i", 0.3222, 0, 0.5806], ["Pt", "4i", 0.3814, 0, 0.2682], ["Si", "4i", 0.1714, 0, 0.6367], ["Si", "4i", 0.4846, 0, 0.8372]], "relaxed_in": "r²SCAN", "starting_structure": "a calculated one from the Alexandria database"}, "values": {"filled_shells": {"Pt 5d": {"electrons_per_atom": 9.1, "centre_eV": -4.05, "lower_mark_eV": -6.4, "upper_mark_eV": -2.2}, "Si 3p": {"electrons_per_atom": 3.0, "centre_eV": -4.51, "lower_mark_eV": -7.4, "upper_mark_eV": -0.9}}, "states_at_the_fermi_level_per_eV_per_atom": 0.28, "mean_states_per_eV_per_atom_in_ranges_from_the_fermi_level": {"−1.5 to 0 eV": 0.34, "−0.3 to 0 eV": 0.36, "0 to 0.3 eV": 0.29, "0 to 1.5 eV": 0.36}, "shares_at_the_fermi_level_percent": {"Pt 5d": 36, "Si 3p": 30, "Ca 3d": 13, "the rest": 21}, "states_at_the_fermi_level_per_eV_per_atom_of_its_element": {"Ca 3d": 0.22, "Pt 5d": 0.2, "Si 3p": 0.26}}, "ground_state": {"method": "r²SCAN", "program": "our DFT code", "energy_above_hull_meV_per_atom": 36, "magnetic_order": "none"}, "notes_on_the_results": {"notes": ["Within 1.5 eV of the Fermi level the density of states, per eV and atom and averaged over about 0.1 eV, is highest (0.49) at +1.15 eV. Within 1.5 eV of the Fermi level it is lowest (0.23) at −1.00 eV.", "The remaining notes are on the crystal's structure and ground state.", "Another structure of this formula, one built by analogy with a form of YPt₃Si₂, in space group C2/m too but with its atoms arranged differently, lies 36 meV per atom below the crystal."]}, "run_times": {"this_property": ["Our DFT code, r²SCAN single point with density of states, 2 runs (12 atoms, 405 k-points, 2,890-point k-mesh for the density of states): 40 s to 2.4 min each on 16 vCPUs.", "Of these, the runs added for the analysis of the shells (methods run: r²SCAN) used 11 vCPU-minutes.", "Of these, the runs added for the analysis of the Fermi level (methods run: r²SCAN) used 38 vCPU-minutes.", "A calculation may also rest on runs that weren't added for it."]}}